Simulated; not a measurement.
{"formula": "TlSeO2F", "space_group": "P2_1/m", "property": "Bader charges", "method": {"name": "r²SCAN+rVV10, with Bader's analysis of the density", "program": "our DFT code", "known_error": "In our tests on over 100 crystals, our DFT code's and VASP's mean charges of an element differed by 0.01 e in the median, and by about 0.3 e at most, in perchlorates, where our DFT code's match a calculation with all the electrons."}, "notes": ["A Bader charge is not an oxidation state: in a salt it's usually smaller, and in an alloy it also counts how the atoms share the space.", "Our own script averages the atoms' charges, and gives any maximum of the density on a bond between two like atoms of a non-metal or metalloid to those atoms.", "The values leave out spin–orbit coupling.", "The remaining notes are on the crystal's structure and ground state.", "The gap in r²SCAN+rVV10 is typically 20 to 30% too narrow, by our tests."], "values": {"mean_charges_e": {"Tl": 0.85, "Se": 2.07, "O": -1.12, "F": -0.69}, "mean_basin_volumes_Å3": {"Tl": 29.6, "Se": 15.0, "O": 16.6, "F": 15.7}}, "structure": {"cell": {"a": 4.549, "b": 6.083, "c": 7.159, "beta": 108.07}, "sites": [["Tl", "2e", 0.1952, 0.25, 0.334], ["Se", "2e", 0.3826, 0.25, 0.8589], ["O", "4f", 0.302, 0.0331, 0.7141], ["F", "2e", 0.8127, 0.25, 0.9035]], "relaxed_in": "r²SCAN+rVV10", "starting_structure": "a calculated one, made by putting other elements into a structure from the Materials Project or the Crystallography Open Database and relaxing it with the learned potential PET-OMat"}, "ground_state": {"method": "r²SCAN+rVV10", "program": "our DFT code", "energy_above_hull_meV_per_atom": 2, "magnetic_order": "none"}, "run_times": {"this_property": ["Our DFT code, r²SCAN+rVV10 single point with Bader charges (10 atoms, 192 k-points): 29 s on 4 vCPUs (Intel Xeon)."]}}